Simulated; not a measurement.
{"formula": "NaAg2PSe4", "space_group": "I-42m", "property": "effective masses", "method": {"name": "r²SCAN+rVV10 without spin–orbit coupling or phonons, as the bare bands' conductivity masses, averaged over each edge's carriers at 300 K", "program": "The DFT code and BoltzTraP2 26.3.1"}, "notes": ["A carrier's mass is the harmonic mean over directions.", "The distance to the next band is the least at one k-point, among the states within 0.1 eV of the edge.", "Coordinates of k are in the reciprocal axes of the conventional cell.", "The remaining notes are on the crystal's structure and ground state.", "r²SCAN+rVV10 puts Cu's and Ag's filled d levels too high, so such a compound's gap is typically 0.6 to 1.1 eV too narrow, and can close."], "caution": "Some of these results are doubtful; see the notes after them.", "values": {"electron_mass_mₑ": 0.19, "electron_masses_by_direction_mₑ": {"in the ab plane": 0.19, "along c": 0.21}, "electron_density_of_states_mass_mₑ": 0.19, "effective_density_of_conduction_states_at_300_K_per_cm3": 2e+18, "conduction_bottom_at": "Γ", "distance_to_the_next_conduction_band_eV": 1.51, "hole_mass_mₑ": 0.55, "hole_masses_by_direction_mₑ": {"in the ab plane": 0.55, "along c": 0.54}, "hole_density_of_states_mass_mₑ": 0.53, "effective_density_of_valence_states_at_300_K_per_cm3": 9.5e+18, "valence_top_at": "zone-boundary point k = (0, 0, 1)", "distance_to_the_next_valence_band_eV": 0.88}, "structure": {"cell": {"a": 6.784, "c": 8.635}, "sites": [["Na", "2a", 0, 0, 0], ["Ag", "4d", 0, 0.5, 0.25], ["P", "2b", 0, 0, 0.5], ["Se", "8i", 0.1939, 0.1939, 0.3598]], "relaxed_in": "r²SCAN+rVV10", "starting_structure": "a calculated one from the Open Quantum Materials Database"}, "ground_state": {"method": "r²SCAN+rVV10", "program": "dft", "energy_above_hull_meV_per_atom": 32, "magnetic_order": "none"}, "notes_on_the_results": {"notes": ["The gap of these bands, 0.84 eV, is well under HSE06's with spin–orbit coupling, 1.40, so a light band's mass is probably too light."], "on_the_method": {"known_error": "These bands' gap is far from HSE06's, which our tests don't cover, and a light band's mass can then be off by a factor of two or more."}}, "run_times": {"this_property": ["r²SCAN+rVV10 single point with band energies, 2 runs (8 atoms, 5×5×5 k-mesh): 29 s (bands at 40 k-points) and 34 s (bands at 51 k-points) on 4 vCPUs (Intel Xeon).", "r²SCAN+rVV10 single point with band energies, 4 runs (8 atoms, 5×5×5 k-mesh): from 11 s (bands at 188 k-points) to 19 s (bands at 320 k-points) on 16 vCPUs (Intel Xeon), summing to 63 s.", "BoltzTraP2, band interpolation and Boltzmann transport (8 atoms, 2 bands, 399 irreducible k-points): 12 s on 4 vCPUs (Intel Xeon).", "Together these used 22 vCPU-minutes."]}}